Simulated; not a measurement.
{"formula": "ZnAlF6", "space_group": "R-3", "property": "band gap", "method": {"name": "HSE06, without phonons or spin–orbit coupling", "program": "The DFT code, with its own PAW data", "known_error": "We have no test on such magnets, and in our tests on 44 magnetic insulators of 3d metals HSE06 missed the measured gap by 0.7 eV on average."}, "notes": ["The remaining notes are on the crystal's structure and ground state.", "Without a U, r²SCAN can turn an insulating oxide or halide with moments into a metal.", "r²SCAN can give a metal moments that are too large, or that the real one lacks, and can choose the wrong order."], "caution": "The crystal's structure or ground state is in some doubt; see the notes after the results.", "structure": {"cell": {"a": 4.836, "c": 13.038}, "sites": [["Zn", "3a", 0, 0, 0], ["Al", "3b", 0, 0, 0.5], ["F", "18f", 0.015, 0.3772, 0.2463]], "relaxed_in": "r²SCAN", "starting_structure": "a calculated one from the Alexandria database"}, "values": {"band_gap_eV": 0.59, "gap_type": null, "least_direct_gap_eV": null, "sizes_of_the_largest_moments_within_atomic_spheres_μB": {"Zn": 0.27, "F": 0.18}}, "ground_state": {"method": "r²SCAN", "program": "dft", "energy_above_hull_meV_per_atom": 101, "band_gap_eV": 0.0, "magnetic_order": "ferromagnetic"}, "notes_on_the_results": {"notes": ["By itself the majority spin has a gap of 9.38 eV, and the minority spin one of 0.59.", "The band edges were sought over the whole zone, but the least direct gap wasn't.", "HSE06's state is the lowest that the DFT code found in a search among other orbitals, spin states and valences, in the ground state's cell and magnetic order.", "It lies 18 meV per atom below the state that HSE06 reaches without a search, which has no gap.", "Its electrons have less symmetry than the structure, which wasn't relaxed in that state.", "A distortion would probably widen the gap.", "The search can miss a lower state, and doesn't try orders of the charges or orbitals that need a larger cell.", "The gap is from a k-mesh of 196 points, and changes by under 1% on one of 600.", "The structure was relaxed as a metal's, since r²SCAN leaves it no gap.", "The remaining notes are on the crystal's structure and ground state.", "The Zn ions lie on a symmetry axis and, by a rough count from the net moment, may have their d level partly filled. Uniform strains that split it led to no clearly lower state, but no run started from a Jahn–Teller distortion that alternates from ion to ion. So r²SCAN could have missed a gap that needs such a distortion, or an order of the orbitals or charges."]}, "run_times": {"this_property": ["HSE06 single point (8 atoms, 196 k-points, spin-polarised): 50 s on 16 vCPUs (Intel Xeon).", "HSE06 search for a lower state of the electrons (8 atoms, 196 k-points, spin-polarised): 13 min on 16 vCPUs (Intel Xeon).", "HSE06 single point with a search for the band edges (8 atoms, 196 k-points, spin-polarised): 52 s on 16 vCPUs (Intel Xeon).", "HSE06 single point with a search for the band edges, on a denser k-mesh (8 atoms, 600 k-points, spin-polarised): 2.4 min on 16 vCPUs (Intel Xeon).", "Together these used 4.5 vCPU-hours."]}}